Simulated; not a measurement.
{"material": "amorphous SiO₂/largely crystalline HfO₂ with an oxide layer of 50% La and 50% Ta", "family": "dipole layers between amorphous silica and largely crystalline hafnia", "design": {"dopant": "La", "codopant": "Ta", "share": 50}, "added_cations_1e14_per_cm2": {"La": 3.63, "Ta": 3.63}, "method": "Learned potentials made this structure. NEP89 quenched the two films, and PET-MAD relaxed them, and then, with every mass set to 25 u, melted the middle of the stack at 5000 K, held it at 3200 K for 4.5 ps, cooled it to 1400 K in 9 ps and then to 100 K, and relaxed it. r²SCAN at 500 eV (PAW, Γ point, dipole correction) then relaxed it for up to 12 steps, towards 0.12 eV/Å. Atoms tagged 0 stayed where the potentials put them, and those tagged 2 moved as one body. The undoped stacks' and crystalline oxides' values were calculated beforehand in the DFT code, with the same PAW files. A threshold shift is the vacuum step of a blank, which is the same stack with a layer of HfO₂, less this stack's.", "check_against_measurements": "This method missed its check: for six elements, differences between mean shifts were 0.32 V off, where 0.25 was allowed and predicting no change gives 0.44. That supports a large change's direction, and not its size. The other quantities are unchecked.", "limits": "There is no silicon channel, gate metal or fixed charge, and the layer was put at the interface by hand. The potentials have no explicit long-range electrostatics. PET-MAD's energies favour large dipoles more than r²SCAN's do, so it probably exaggerates differences between layers. The slab's free faces can set its gap. The melt's height is fixed by an assumed volume for each oxide, which the added thickness mostly repeats.", "note": "This is one small glass. Its step scatters from glass to glass by 0.6 to 1.2 V, depending on the layer, so only the mean of many is a prediction. A state's shares are as the DFT code divides it among the atoms, and another division would give other shares.", "zero_of_the_shifts": "The blank only adds HfO₂ to HfO₂, which should shift nothing, yet its vacuum step lies 0.26 ± 0.05 V from that of the stack with no layer, for an unknown cause. So the zero of these shifts is unsure by about that much, and those from the blank were mostly more negative than the measured ones.", "threshold_shift_of_all_cells_V": {"mean": -0.384, "standard_error": 0.066, "cells": 128, "mean_from_the_stack_with_no_layer": -0.119}, "r2SCAN": {"vacuum_step_hafnia_less_silica_eV": -1.27, "slab_gap_eV": 3.999, "highest_filled_state_shares": {"O": 0.95, "Si": 0.0, "Hf": 0.05, "Ta": 0.0, "La": 0.0}, "lowest_empty_state_shares": {"O": 0.35, "Si": 0.0, "Hf": 0.07, "Ta": 0.54, "La": 0.04}, "threshold_shift_V": 0.354, "largest_force_left_eV_per_angstrom": 0.116, "dopants": {"La": {"effective_coordination_number": 5.78, "oxygen_bond_angstrom": 2.434, "share_of_its_oxygens_on_Si": 0.1, "share_of_its_oxygens_on_Hf": 0.86}, "Ta": {"effective_coordination_number": 4.68, "oxygen_bond_angstrom": 1.906, "share_of_its_oxygens_on_Si": 0.26, "share_of_its_oxygens_on_Hf": 0.68}}, "Si_O_Si_bridges": 44, "oxygens_on_one_Si": 8, "O_O_bonds": 0}, "structure_from_the_learned_potentials": {"cell_angstrom": [10.5, 10.5, 30.0], "elements": "O O O O O O O O O O Si O O Si O Si O Si Si Si O O Si O Si Si O O O O O O O O O Si Si Si Si O O O O Si Si Si Si O O O O O O Si O Si Si Si O Si Si O O O Si O O O O O O O O O Hf O O Hf O O O O Hf Hf O Hf Hf O O O O O O O Hf Hf Hf O O O Hf O O O O Hf O O O O O Hf Hf O O O O Hf O O O Hf Hf O O Hf Hf O O O Hf O Hf O O Hf Hf O Hf O Hf O O O O O O O O O O O Ta Ta O O O Ta O O La Ta La La O O O La", "tags": "111111010110011001101100110001111110100000001100101011010100010101000000212212122222111121121111122112211112221212222211212122112222211111212211111111111111111111111111", "positions_angstrom": [[2.325, 7.368, 11.97], [3.897, 9.032, 13.332], [8.315, 9.476, 9.966], [1.889, 2.93, 11.66], [10.148, 4.148, 10.616], [0.686, 4.932, 16.277], [4.453, 9.65, 6.877], [1.509, 9.681, 13.101], [8.537, 1.467, 6.428], [8.917, 6.528, 11.191], [2.908, 5.937, 11.507], [7.376, 3.233, 5.115], [0.946, 4.693, 7.117], [2.891, 3.323, 12.898], [6.034, 0.055, 10.712], [6.876, 3.673, 9.038], [5.668, 2.308, 6.64], [5.776, 3.04, 13.649], [1.226, 3.768, 10.419], [7.638, 4.477, 6.156], [7.582, 4.63, 10.115], [6.962, 2.121, 9.503], [7.037, 1.801, 5.9], [3.736, 7.984, 8.936], [6.639, 5.953, 14.193], [9.785, 10.051, 9.607], [4.227, 7.091, 6.529], [0.634, 2.072, 6.708], [2.06, 8.692, 7.01], [9.942, 8.31, 12.788], [2.975, 4.97, 12.828], [4.341, 6.148, 10.789], [5.325, 3.004, 15.297], [6.34, 4.56, 13.442], [1.996, 7.435, 14.552], [10.15, 5.696, 7.141], [8.603, 7.473, 12.49], [1.544, 3.213, 7.446], [5.978, 0.838, 9.287], [6.539, 0.26, 5.523], [0.088, 8.867, 8.842], [5.784, 6.479, 8.506], [7.687, 3.846, 7.654], [4.573, 2.698, 7.766], [6.98, 9.232, 10.836], [4.925, 7.154, 9.679], [0.469, 8.68, 7.26], [9.09, 5.178, 6.015], [6.014, 8.06, 10.379], [5.279, 3.87, 8.681], [6.894, 1.943, 13.505], [10.352, 9.984, 6.485], [1.968, 5.222, 10.4], [10.494, 9.848, 12.556], [9.738, 0.863, 8.615], [2.419, 8.373, 13.233], [5.798, 6.813, 6.898], [9.074, 5.293, 10.14], [4.536, 1.378, 8.722], [9.944, 0.983, 7.015], [3.575, 8.362, 7.347], [7.492, 8.68, 12.277], [6.461, 5.6, 6.069], [6.959, 9.352, 15.143], [6.073, 9.755, 6.74], [4.44, 2.798, 12.746], [9.519, 5.755, 8.634], [6.605, 8.215, 6.588], [3.15, 3.108, 7.105], [6.627, 10.364, 8.156], [1.504, 2.949, 9.034], [10.481, 7.232, 6.743], [4.642, 1.381, 23.068], [3.922, 5.462, 19.032], [1.14, 8.102, 24.457], [1.137, 9.356, 22.874], [0.873, 2.58, 18.996], [6.389, 5.518, 23.357], [8.014, 7.797, 20.178], [1.142, 6.63, 23.069], [6.388, 4.143, 24.827], [8.136, 9.358, 22.874], [9.89, 5.519, 23.357], [4.642, 2.85, 24.459], [5.476, 7.69, 18.47], [0.953, 3.809, 20.792], [2.653, 1.58, 19.379], [3.117, 8.268, 20.139], [8.139, 6.633, 23.067], [2.216, 7.222, 17.57], [2.957, 3.074, 20.644], [1.143, 4.105, 22.877], [8.781, 4.184, 19.185], [2.785, 5.487, 21.262], [10.117, 3.796, 17.65], [1.326, 9.436, 20.739], [3.229, 1.556, 15.729], [2.892, 1.703, 24.885], [2.889, 4.144, 24.835], [1.664, 10.294, 18.872], [8.303, 3.242, 20.882], [9.885, 1.704, 24.884], [2.892, 6.954, 24.885], [6.457, 10.374, 21.122], [0.792, 5.125, 19.134], [4.968, 6.136, 17.38], [9.702, 0.462, 13.35], [6.389, 9.394, 24.832], [8.14, 1.386, 23.058], [4.64, 6.633, 23.066], [2.624, 0.367, 21.204], [9.887, 0.268, 23.358], [8.412, 9.812, 20.389], [6.388, 6.952, 24.884], [9.89, 6.954, 24.883], [4.646, 9.357, 22.872], [4.637, 4.106, 22.876], [2.889, 0.268, 23.357], [6.55, 1.956, 17.63], [10.04, 2.585, 21.35], [1.139, 1.381, 23.074], [4.663, 4.336, 20.659], [4.641, 8.102, 24.457], [10.091, 10.35, 21.263], [2.89, 9.395, 24.826], [8.14, 2.852, 24.453], [0.176, 0.185, 17.383], [9.992, 1.934, 16.848], [8.14, 4.11, 22.871], [6.394, 1.701, 24.882], [8.139, 8.103, 24.458], [9.888, 4.146, 24.828], [6.392, 0.266, 23.356], [4.457, 0.519, 19.23], [9.847, 5.187, 21.301], [2.239, 6.524, 19.616], [9.406, 6.389, 19.695], [0.522, 7.569, 20.181], [1.14, 2.854, 24.461], [9.586, 9.696, 16.11], [2.891, 5.516, 23.362], [9.885, 9.395, 24.829], [1.916, 0.185, 16.292], [5.624, 7.137, 13.826], [6.957, 9.974, 18.651], [2.413, 2.73, 14.316], [0.056, 10.304, 10.993], [8.114, 6.535, 13.746], [6.449, 5.665, 15.828], [9.558, 9.614, 18.732], [6.096, 5.621, 21.204], [8.147, 1.424, 19.971], [5.226, 8.834, 14.693], [6.274, 1.077, 19.378], [3.329, 2.188, 17.555], [6.078, 4.611, 18.119], [4.508, 10.485, 15.631], [6.613, 3.581, 16.688], [6.041, 2.834, 20.424], [3.536, 5.28, 16.099], [5.496, 8.041, 20.818], [1.989, 6.207, 16.0], [8.069, 8.36, 17.201], [8.355, 0.926, 14.93], [8.388, 3.733, 16.327], [4.54, 7.836, 16.108], [9.2, 6.462, 17.77], [3.653, 9.354, 17.707]]}, "structure_after_r2SCAN": {"cell_angstrom": [10.5, 10.5, 30.0], "elements": "O O O O O O O O O O Si O O Si O Si O Si Si Si O O Si O Si Si O O O O O O O O O Si Si Si Si O O O O Si Si Si Si O O O O O O Si O Si Si Si O Si Si O O O Si O O O O O O O O O Hf O O Hf O O O O Hf Hf O Hf Hf O O O O O O O Hf Hf Hf O O O Hf O O O O Hf O O O O O Hf Hf O O O O Hf O O O Hf Hf O O Hf Hf O O O Hf O Hf O O Hf Hf O Hf O Hf O O O O O O O O O O O Ta Ta O O O Ta O O La Ta La La O O O La", "tags": "111111010110011001101100110001111110100000001100101011010100010101000000212212122222111121121111122112211112221212222211212122112222211111212211111111111111111111111111", "positions_angstrom": [[2.373, 7.498, 11.854], [3.976, 9.168, 13.217], [8.32, 9.473, 9.925], [1.923, 3.001, 11.627], [10.148, 4.159, 10.618], [0.791, 5.107, 16.185], [4.453, 9.65, 6.877], [1.583, 9.812, 12.999], [8.537, 1.467, 6.428], [8.963, 6.565, 11.168], [2.882, 6.023, 11.443], [7.376, 3.233, 5.115], [0.946, 4.693, 7.117], [2.905, 3.453, 12.852], [6.041, 0.057, 10.709], [6.876, 3.673, 9.038], [5.668, 2.308, 6.64], [5.824, 3.201, 13.556], [1.228, 3.813, 10.393], [7.638, 4.477, 6.156], [7.588, 4.639, 10.111], [6.964, 2.12, 9.496], [7.037, 1.801, 5.9], [3.736, 7.984, 8.936], [6.7, 6.1, 14.113], [9.786, 10.055, 9.587], [4.227, 7.091, 6.529], [0.634, 2.072, 6.708], [2.06, 8.692, 7.01], [10.007, 8.399, 12.75], [2.914, 5.098, 12.791], [4.343, 6.142, 10.766], [5.397, 3.15, 15.204], [6.386, 4.718, 13.348], [2.088, 7.601, 14.441], [10.15, 5.696, 7.141], [8.681, 7.544, 12.448], [1.544, 3.213, 7.446], [5.978, 0.838, 9.287], [6.539, 0.26, 5.523], [0.088, 8.867, 8.842], [5.784, 6.479, 8.506], [7.687, 3.846, 7.654], [4.573, 2.698, 7.766], [6.994, 9.24, 10.807], [4.932, 7.162, 9.674], [0.469, 8.68, 7.26], [9.09, 5.178, 6.015], [6.024, 8.063, 10.38], [5.279, 3.87, 8.681], [6.926, 2.095, 13.367], [10.352, 9.984, 6.485], [1.935, 5.289, 10.348], [10.552, 9.939, 12.504], [9.738, 0.863, 8.615], [2.504, 8.509, 13.112], [5.798, 6.813, 6.898], [9.079, 5.306, 10.139], [4.536, 1.378, 8.722], [9.944, 0.983, 7.015], [3.575, 8.362, 7.347], [7.547, 8.724, 12.239], [6.461, 5.6, 6.069], [7.052, 9.559, 15.02], [6.073, 9.755, 6.74], [4.464, 2.974, 12.683], [9.519, 5.755, 8.634], [6.605, 8.215, 6.588], [3.15, 3.108, 7.105], [6.627, 10.364, 8.156], [1.504, 2.949, 9.034], [10.481, 7.232, 6.743], [4.737, 1.633, 22.96], [4.012, 5.682, 18.938], [1.235, 8.354, 24.35], [1.232, 9.608, 22.767], [0.977, 2.832, 18.912], [6.483, 5.77, 23.25], [8.117, 8.05, 20.059], [1.237, 6.883, 22.962], [6.483, 4.395, 24.72], [8.231, 9.61, 22.767], [9.984, 5.771, 23.25], [4.736, 3.102, 24.352], [5.552, 7.908, 18.368], [1.051, 4.057, 20.691], [2.747, 1.81, 19.294], [3.209, 8.507, 20.01], [8.234, 6.886, 22.96], [2.342, 7.406, 17.443], [3.061, 3.312, 20.549], [1.237, 4.357, 22.77], [8.889, 4.424, 19.082], [2.868, 5.738, 21.156], [10.223, 4.005, 17.561], [1.418, 9.669, 20.631], [3.35, 1.746, 15.645], [2.986, 1.955, 24.778], [2.984, 4.396, 24.728], [1.752, 10.537, 18.776], [8.398, 3.486, 20.779], [9.98, 1.956, 24.777], [2.986, 7.206, 24.778], [6.549, 10.614, 21.026], [0.881, 5.369, 19.033], [5.053, 6.336, 17.296], [9.78, 0.591, 13.259], [6.484, 9.646, 24.725], [8.235, 1.638, 22.952], [4.734, 6.885, 22.958], [2.714, 0.604, 21.104], [9.982, 0.52, 23.251], [8.514, 10.068, 20.285], [6.483, 7.204, 24.777], [9.984, 7.206, 24.776], [4.74, 9.609, 22.765], [4.731, 4.358, 22.769], [2.984, 0.52, 23.25], [6.613, 2.172, 17.539], [10.132, 2.839, 21.244], [1.233, 1.633, 22.967], [4.758, 4.569, 20.562], [4.736, 8.354, 24.35], [10.191, 10.597, 21.156], [2.985, 9.647, 24.719], [8.234, 3.104, 24.346], [0.29, 0.39, 17.254], [10.125, 2.146, 16.749], [8.234, 4.362, 22.764], [6.489, 1.953, 24.775], [8.233, 8.355, 24.351], [9.983, 4.398, 24.721], [6.487, 0.518, 23.249], [4.544, 0.753, 19.122], [9.932, 5.434, 21.195], [2.33, 6.757, 19.498], [9.502, 6.637, 19.589], [0.622, 7.808, 20.074], [1.234, 3.106, 24.354], [9.667, 9.931, 15.995], [2.985, 5.768, 23.255], [9.979, 9.647, 24.722], [2.044, 0.354, 16.19], [5.71, 7.295, 13.742], [7.042, 10.208, 18.565], [2.435, 2.872, 14.27], [0.075, 10.354, 10.939], [8.204, 6.624, 13.716], [6.515, 5.816, 15.74], [9.657, 9.866, 18.626], [6.195, 5.856, 21.102], [8.236, 1.669, 19.871], [5.325, 9.018, 14.573], [6.355, 1.314, 19.28], [3.402, 2.407, 17.452], [6.17, 4.817, 18.042], [4.612, 10.669, 15.52], [6.684, 3.797, 16.588], [6.121, 3.064, 20.33], [3.658, 5.458, 16.005], [5.585, 8.286, 20.703], [2.101, 6.368, 15.883], [8.152, 8.604, 17.111], [8.45, 1.168, 14.808], [8.463, 3.901, 16.246], [4.658, 8.034, 16.003], [9.304, 6.725, 17.666], [3.743, 9.553, 17.601]]}, "run_times": ["melt and quench of 2 cells with the learned potential PET-MAD, 64 runs (168 atoms): 2,310 to 6,753 s each on 4 vCPUs (AMD EPYC, Intel Xeon).", "r²SCAN relaxation, 128 runs (168 atoms): 128 to 709 s each on 16 vCPUs (AMD EPYC, Intel Xeon).", "HSE06 single point, 4 runs (168 atoms): 451 to 754 s each on 16 vCPUs (AMD EPYC)."]}